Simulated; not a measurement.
{"title": "Selective deposition: HfCl₄ [hafnium tetrachloride] on a layer of the inhibitor tBuCOOH [pivalic acid] on amorphous SiO₂ with 4.1 OH per nm²", "layer": {"each_molecule_binds_by": "tBuCOOH + OH* → C₅H₉O₂* + H₂O", "molecules_in_the_full_cell": 4, "molecules_per_nm2": 2.8, "note": "The layer is taken as given here, whether or not it would form and last at a process's temperature."}, "notation": "A star marks what is bound to the surface, and an inhibitor's group is written as its formula in square brackets.", "series": [{"series": "Selective deposition: HfCl₄ [hafnium tetrachloride] on a layer of tBuCOOH [pivalic acid] on each surface", "what_changes": "the surface"}, {"series": "Selective deposition: each precursor on a layer of tBuCOOH [pivalic acid] on amorphous SiO₂ with 4.1 OH per nm²", "what_changes": "the precursor"}, {"series": "Selective deposition: HfCl₄ [hafnium tetrachloride] on a layer of each inhibitor on amorphous SiO₂ with 4.1 OH per nm²", "what_changes": "the inhibitor"}], "method": {"slab": "The slab was cut from a glass that the learned potential PET-MAD-S 1.6 quenched from the melt, and that r²SCAN+rVV10 relaxed to zero stress. Its lower part is held, and the cut bonds there are capped with H or OH. That potential chose which silanols to condense, and annealed the top, and r²SCAN+rVV10 then chose among several forms. Learned potentials proposed the layer's packing. For this record DFT relaxed all but the 34 held atoms of the slab's 157 (Si₂₉C₂₀H₄₄O₆₄), in a periodic cell of 12.05 by 12.04 Å at 91° (1.45 nm²) that is 30 Å high. Those atoms and that height are the full layer's.", "dft": "Plane-wave PAW DFT, with a cutoff of 540 eV (around which the plane waves fade out), the Γ point alone, Gaussian smearing of 0.01 eV and a dipole correction. Each gas is one molecule in a box, at the same cutoff. Structures were converged on r²SCAN+rVV10's own forces, to 0.05 eV/Å, or at worst 0.1, unless a doubt says otherwise, by our optimiser, in which a learned potential only chooses the next point. Each energy is then a single point with a search for lower electronic states, magnetic ones included. The values in HSE06-D3(BJ), optB88-vdW, rev-vdW-DF2 and ωB97M-V are such single points on r²SCAN+rVV10's structures, and not those methods' own minima or saddles.", "search": "The structures were proposed by the potential PET-MAD (PET-MAD-S 1.6, learned from r²SCAN without spin), with D3(BJ) added. For binding, the whole precursor was dropped on the layer from up to 32 starts, and the lowest were briefly annealed with the layer. A reaction's own start counts as bound too, unless the potential's way in to it has a hump that would hinder it. A lower start behind such a hump is noted, or listed as a reaction if it binds by over 1.8 eV. Each search's energies count from the lowest, in DFT, of a few forms of the layer alone, among them any lower one that it had itself made. These reactions were searched, unless a note says otherwise: the sort that is fastest on the clean face and up to two others, at the roomiest places that the layer leaves, and the likeliest of a few sorts of attack on the inhibitor. For each, the precursor was lowered into the layer from up to 32 starts, held with its bonds half made, and annealed. The lowest structures were climbed to saddles, or scanned along those bonds. Where the top was low, the precursor was also drawn back out by stages, to look for a higher point on its way in. DFT then converged the best path's top and its products, but didn't follow the path between them. A saddle has a negative curvature in DFT along the reacting bonds, and may have soft unstable motions besides. Where none was reached, the top is a structure that springs held, without the springs' energy, which can lie above or below the true saddle. Where the way in has a top too, the values are for the one whose free energy at 500 K is estimated to be higher, and each rate takes whichever is higher by its own method and temperature. A second learned potential also annealed some of the best structures, and its structure is used where DFT found that clearly lower. A lower pose or path, or another reaction altogether, may exist.", "states": "All of these are r²SCAN+rVV10's, unless a key names another method. An atom's number is its place in the cell, and a bonded neighbour is any atom within about 1.3 times the sum of the covalent radii, which at a saddle can be a mere contact. Energies count from the surface before the step, with any arriving gas far away. A slab's gap and edges are those of the whole thin slab at its k-points, surface states and underside included, so they aren't the material's own. The dipole is the whole cell's, and is positive where its positive end is on top. The room above a site is the mean distance to the inhibitors' nearest heavy atom from points 1.5, 3 and 4.5 Å above it, each counted up to 6 Å. Positions are those of the precursor and the atoms that hold it, with the vacuum along +z.", "rates": "Rates are by transition-state theory, from each named method's energies on r²SCAN+rVV10's structures, with a value for each temperature. The spread is the range of the methods' logarithms. rev-vdW-DF2 and optB88-vdW are close kin, so their agreement shows little. Gases are ideal, with their translation, rigid rotation, symmetry number and spin. Calculated vibrations are r²SCAN+rVV10's harmonic ones, of the whole molecule and of the surface's light atoms that it engages. A small imaginary one counts as real, and any under 50 cm⁻¹ is raised to that. Vibrations from the clean face are r²SCAN+rVV10's harmonic ones for the same sort of state without the inhibitor, so they leave out any entropy that crowding takes. Estimated vibrations come from a rule of ours, which turns a gas's rigid motions into soft vibrations and is fitted to calculated ones, so their prefactors are only typical ones. On 919 calculated states, most of them outside that fit, it misses the free energy's thermal part by 12% on average (about 13-fold in a rate at 280 °C), and by far more with bulky ligands, so it's shifted to match a like calculated state where there is one. Every site is taken to cover 0.2 nm², to match the calculated one, to ignore its neighbours and to trap each molecule that strikes it while it's empty. Desorption follows from that by detailed balance. “At once” marks a constant over kT/h, about 10¹³ s⁻¹, where this theory fails and no spread is given. A reaction's rate is how fast an unreacted site is converted for good, if that were its only reaction. A product can fall back until its by-product leaves, or until a further step uses it up, which is assumed to take a second. Only the time that a site spends unreacted is counted, so a rate can exceed that step's. The rate includes the wait for a molecule, so it can't exceed the collisions, and methods that all reach that limit may still differ on the barrier. Tunnelling, other conformers and a weakly bound molecule's free gliding are left out, so the spread isn't the whole error. These are single steps on an ideal face, and not rates of growth."}, "known_errors": ["This method's transition states missed our check against measurements: r²SCAN+rVV10 put 18 of 19, mostly of small molecules on silicon and metals, lower against the gas than experiments do, and was off by 0.38 eV on average (76% of their mean size, or 3.7 decades in a rate at 250 °C), and rev-vdW-DF2 by 0.30 eV (59%). A second check judged r²SCAN+rVV10's mean errors by pass marks that we fixed beforehand. Its measurements are mostly of small molecules, and its desorptions mostly of weakly bound ones, near 200 K. The 55 free-energy barriers to desorption from metals were 22% off, mostly too high, which passes, but is no better than guessing one value for all (rev-vdW-DF2 was 30% off, mostly too low, and misses). Without Au and Ag r²SCAN+rVV10's error is 32%, which would miss. The 31 on bare oxides and graphite were 18% off, which passes (rev-vdW-DF2 was 29% off, and misses). The 20 prefactors of desorption were 1.5 decades off, mostly too high, which only just passes, but is no better than guessing one value for all. The 16 free-energy barriers to a first reaction on metals were 26% off, mostly too low, which misses (rev-vdW-DF2 was 26% off, mostly too low, and misses). The 14 free-energy barriers to a layer's decomposition on metals were 51% off, mostly too high, which misses, and is no better than guessing one value for all (rev-vdW-DF2 was 50% off, and misses). The worst was four times too high, in a perfect layer that left its fragments no free site, and 3 more layers gave no value. The 10 chances that a precursor reacts at a collision were 4.2 decades off, too high in 8, which misses, and is no better than guessing one value for all (rev-vdW-DF2 was 4.0 decades off, too high in 8, and misses). About half of those references are our estimates from the dose that saturates a face, whereas the calculation is for its best site. The 12 chances that H₂ or CH₄ reacts at a collision with a metal were 1.6 decades off, too high in 12, which passes (rev-vdW-DF2 was 1.0 decades off, too high in 10, and passes). The 43 full layers' densities were 27% off, which misses. On metals the outcome was right for 42 of 43 molecules that react on heating, and 18 of 27 that leave whole, which misses. Another 5 of its slowest cases hadn't ended. No rate was checked for a precursor of Mo, Ru or Hf, on a native oxide, or for any precursor on a layer.", "The layer is one packing in a small periodic cell, on an ideal slab, and a missing molecule repeats in every cell. A real layer has a range of gaps, and boundaries and dirt, and can spread aside to make room. A co-reactant can also change it, as by hydrolysing a silane's remaining ligands. So these numbers don't say whether a real film grows. No barrier in a layer has been checked against a measurement.", "Forty cases on layers were searched again, from another seed and with twice the effort. In r²SCAN+rVV10, 76 bound states moved by 0.06 eV on average (5% of the binding), and three were lower by 0.2 to 0.9 eV. 126 reactions' tops moved by 0.15 eV (13% of their mean distance from the gas's level): 12 were lower by 0.2 to 1.3 eV, and 14 higher by 0.2 to 1.0. So the fastest rate at 250 °C moved over a hundredfold on 17 of 75 faces. Both searches share their potentials and their rules for sites, and can miss the same path.", "Outside the rates, energies are electronic ones, extrapolated to no smearing, with no zero-point, thermal or entropy terms and no spin–orbit coupling. They hold for this slab and coverage, and the slab's size wasn't varied for this case.", "These are calculated steps on ideal slabs, and no forecast of whether or where a film grows, even where the methods agree. A rule that we built on such steps called 22 of 50 published cases of selective deposition rightly (44%), where always saying “no selectivity” gets 25.", "The SiO₂ slab isn't in its lowest form. The values here count from the slab as it was prepared, unless they say otherwise."], "doubts": ["This is one patch of 1.5 nm² of one glass, whose sites differ from each other and from other patches'. It has strained small rings, and hollows about 5 Å deep."], "on_the_full_layer": {"the_layer_alone": {"room_above_the_roomiest_site_Å": 3.4, "gap_eV": {"r²SCAN+rVV10": 5.18, "HSE06-D3(BJ)": 6.57}, "band_edges_from_the_vacuum_eV": {"r²SCAN+rVV10": {"highest_filled": -6.33, "lowest_empty": -1.15}, "HSE06-D3(BJ)": {"highest_filled": -7.2, "lowest_empty": -0.63}}, "dipole_e_Å": 0.52}, "binding": {"value": {"quantity": "adsorption energy of the whole precursor, which is negative where it binds", "eV": {"r²SCAN+rVV10": -1.11, "HSE06-D3(BJ)": -1.17, "optB88-vdW": -1.17, "rev-vdW-DF2": -0.79, "ωB97M-V": -1.34}, "agreement": "The slab's 5 methods with dispersion agree on the sign, and span 0.55 eV, or 50% of r²SCAN+rVV10's value."}, "held_by": "bonding of its Hf to an inhibitor's O, bonding of its Hf to the face's O and hydrogen bonding of its Cl to the face's H", "shortest_distances_Å": {"its Cl to the face's H": 2.48, "its Hf to the face's O": 2.34, "its Hf to an inhibitor's O": 2.2}, "height_of_its_Hf_above_the_undisturbed_layer's_highest_heavy_atom_Å": -2.5, "bader_charge_of_the_bound_molecule_e": -0.06}, "reactions": [{"sort": "exchange of its Cl with the face's O–H", "equation": "O–H* + HfCl₄ → O–HfCl₃* + HCl"}, {"sort": "an attack at the O that anchors the inhibitor, with a ligand going to the face's Si", "equation": "[C₅H₉O₂]* + HfCl₄ → Cl* + [C₅H₉O₂]HfCl₃", "outcome": "DFT converged a saddle.", "doubts": ["Its way in between the inhibitors wasn't followed all the way from the gas, and may have a higher point.", "Some of these results are doubtful; see the notes after them."], "values": [{"quantity": "energy of the saddle, from the layer and the gas apart", "eV": {"r²SCAN+rVV10": 0.12, "HSE06-D3(BJ)": 0.04, "optB88-vdW": -0.08, "rev-vdW-DF2": 0.24, "ωB97M-V": -0.01}, "agreement": "The slab's 5 methods with dispersion disagree on the sign, and span 0.32 eV, or 267% of r²SCAN+rVV10's value."}, {"quantity": "barrier, from the bound precursor to the saddle", "eV": {"r²SCAN+rVV10": 1.23, "HSE06-D3(BJ)": 1.2, "optB88-vdW": 1.09, "rev-vdW-DF2": 1.03, "ωB97M-V": 1.33}, "agreement": "The slab's 5 methods with dispersion span 0.30 eV, or 24% of r²SCAN+rVV10's value."}, {"quantity": "reaction energy with all the products on the surface, from the layer and the gas apart", "eV": {"r²SCAN+rVV10": -0.63, "HSE06-D3(BJ)": -0.78, "optB88-vdW": -0.86, "rev-vdW-DF2": -0.63, "ωB97M-V": -0.71}, "agreement": "The slab's 5 methods with dispersion agree on the sign, and span 0.23 eV, or 37% of r²SCAN+rVV10's value."}, {"quantity": "reaction energy with its last product in the gas, from the layer and the gas apart", "eV": {"r²SCAN+rVV10": 0.11, "HSE06-D3(BJ)": 0.13, "optB88-vdW": 0.3, "rev-vdW-DF2": 0.1, "ωB97M-V": 0.18}, "agreement": "The slab's 5 methods with dispersion agree on the sign, and span 0.20 eV, or 182% of r²SCAN+rVV10's value."}], "states": [{"state": "the reaction's top", "energy_eV": 0.12, "lengths_Å": {"Hf158–O99": 3.72, "Cl159–Si71": 2.73, "Hf158–Cl159": 2.48, "O99–Si71": 1.74}, "height_of_its_Hf_above_the_undisturbed_layer's_highest_heavy_atom_Å": -2.5, "bonded_neighbours_Å": {"Si71": "O78 1.62, O65 1.62, O66 1.65, O99 1.74", "O99": "C98 1.28, Si71 1.74", "Hf158": "O100 2.10, Cl160 2.31, Cl162 2.33, Cl161 2.36, Cl159 2.48", "Cl159": "Hf158 2.48"}, "bader_charges_e": {"Si71": 3.32, "O99": -1.39, "Hf158": 2.49, "Cl159": -0.67}, "gap_eV": {"r²SCAN+rVV10": 4.08, "HSE06-D3(BJ)": 5.38}, "dipole_e_Å": -0.1}, {"state": "the products on the surface", "energy_eV": -0.63, "lengths_Å": {"Hf158–O99": 2.13, "Cl159–Si71": 2.04, "Hf158–Cl159": 4.25, "O99–Si71": 5.44}, "height_of_its_Hf_above_the_undisturbed_layer's_highest_heavy_atom_Å": -0.7, "bonded_neighbours_Å": {"Si71": "O65 1.60, O78 1.61, O66 1.64, Cl159 2.04", "O99": "C98 1.29, Hf158 2.13", "Hf158": "O99 2.13, O100 2.16, Cl162 2.31, Cl161 2.32, Cl160 2.34, C98 2.53", "Cl159": "Si71 2.04"}, "bader_charges_e": {"Si71": 3.3, "O99": -1.24, "Hf158": 2.5, "Cl159": -0.78}, "gap_eV": {"r²SCAN+rVV10": 4.24, "HSE06-D3(BJ)": 5.5}, "dipole_e_Å": -0.33}, {"state": "the surface without what leaves", "energy_eV": 0.11, "lengths_Å": {"Cl159–Si71": 2.04}, "bonded_neighbours_Å": {"Si71": "O65 1.60, O78 1.61, O66 1.63, Cl159 2.04", "Cl159": "Si71 2.04"}, "bader_charges_e": {"Si71": 3.3, "Cl159": -0.79}, "gap_eV": {"r²SCAN+rVV10": 5.28, "HSE06-D3(BJ)": 6.66}, "dipole_e_Å": 0.28}], "notes_on_the_results": {"doubts": ["The surface without what leaves was built afresh from the undisturbed layer, which gave a lower form than the search's own. No path to that form was searched."]}}], "rates": {"celsius": [150, 250, 350], "gas_pressure_Pa": 10, "log10_collisions_with_a_site_per_second": [4.2, 4.1, 4.1], "the_whole_molecule": {"vibrations": "estimated", "entropy_of_adsorption_J_per_mol_K_at_250_C_and_1_bar": -191, "desorption": {"log10_prefactor_per_second_at_250_C": 17.9, "arrhenius_activation_energy_eV_at_250_C": {"r²SCAN+rVV10": 1.11, "rev-vdW-DF2": 0.79, "optB88-vdW": 1.17, "HSE06-D3(BJ)": 1.16, "ωB97M-V": 1.33}, "log10_rate_constant_per_second": {"r²SCAN+rVV10": [4.6, 7.2, 8.9], "rev-vdW-DF2": [8.5, 10.3, 11.5], "optB88-vdW": [3.9, 6.6, 8.4], "HSE06-D3(BJ)": [4.0, 6.7, 8.5], "ωB97M-V": [1.9, 5.0, 7.1], "spread": [6.6, 5.3, 4.4]}}, "log10_share_of_sites_taken_if_it_did_not_react": {"r²SCAN+rVV10": [-0.6, -3.1, -4.8], "rev-vdW-DF2": [-4.3, -6.2, -7.4], "optB88-vdW": [-0.2, -2.5, -4.3], "HSE06-D3(BJ)": [-0.2, -2.6, -4.4], "ωB97M-V": [0.0, -1.0, -3.0], "spread": [4.3, 5.2, 4.4]}}, "reactions": [{"equation": "O–H* + HfCl₄ → O–HfCl₃* + HCl"}, {"equation": "[C₅H₉O₂]* + HfCl₄ → Cl* + [C₅H₉O₂]HfCl₃, where the inhibitor's group is in square brackets", "vibrations": "estimated", "over_its_transition_state_from_the_bound_molecule": {"log10_prefactor_per_second_at_250_C": 13.1, "log10_rate_constant_per_second": {"r²SCAN+rVV10": [-2.1, 0.8, 2.8], "rev-vdW-DF2": [0.3, 2.8, 4.4], "optB88-vdW": [-0.5, 2.1, 3.9], "HSE06-D3(BJ)": [-1.8, 1.1, 3.0], "ωB97M-V": [-3.3, -0.2, 2.0], "spread": [3.6, 3.0, 2.4]}}, "log10_rate_per_site_per_second_if_it_were_the_only_reaction": {"r²SCAN+rVV10": [-2.7, -2.3, -2.0], "rev-vdW-DF2": [-4.0, -3.4, -3.0], "optB88-vdW": [-0.7, -0.4, -0.4], "HSE06-D3(BJ)": [-2.0, -1.5, -1.4], "ωB97M-V": [-3.3, -1.1, -1.0], "spread": [3.3, 3.0, 2.6]}}]}}, "on_the_layer_with_one_molecule_missing": {"the_layer_alone": {"room_above_the_roomiest_site_Å": 4.3, "gap_eV": {"r²SCAN+rVV10": 5.1, "HSE06-D3(BJ)": 6.26}, "band_edges_from_the_vacuum_eV": {"r²SCAN+rVV10": {"highest_filled": -6.59, "lowest_empty": -1.48}, "HSE06-D3(BJ)": {"highest_filled": -7.46, "lowest_empty": -1.2}}, "dipole_e_Å": -0.13}, "binding": {"value": {"quantity": "adsorption energy of the whole precursor, which is negative where it binds", "eV": {"r²SCAN+rVV10": -1.19, "HSE06-D3(BJ)": -1.29, "optB88-vdW": -1.25, "rev-vdW-DF2": -0.96, "ωB97M-V": -1.28}, "agreement": "The slab's 5 methods with dispersion agree on the sign, and span 0.33 eV, or 28% of r²SCAN+rVV10's value."}, "held_by": "bonding of its Hf to an inhibitor's O and hydrogen bonding of its Cl to the face's H", "shortest_distances_Å": {"its Cl to the face's H": 2.31, "its Hf to an inhibitor's O": 2.15}, "height_of_its_Hf_above_the_undisturbed_layer's_highest_heavy_atom_Å": -1.6, "bader_charge_of_the_bound_molecule_e": -0.05}, "reactions": [{"sort": "exchange of its Cl with the face's O–H", "equation": "O–H* + HfCl₄ → O–HfCl₃* + HCl", "outcome": "DFT converged a saddle, which in the learned potential leads from the whole precursor to the products. On the way in between the inhibitors, the potential found no hump that lay above both its own top of the reaction and a level 1.1 eV under the gas.", "values": [{"quantity": "energy of the saddle, from the layer and the gas apart", "eV": {"r²SCAN+rVV10": -0.65, "HSE06-D3(BJ)": -0.62, "optB88-vdW": -0.66, "rev-vdW-DF2": -0.4, "ωB97M-V": -0.69}, "agreement": "The slab's 5 methods with dispersion agree on the sign, and span 0.29 eV, or 45% of r²SCAN+rVV10's value."}, {"quantity": "barrier, from the bound precursor to the saddle", "eV": {"r²SCAN+rVV10": 0.54, "HSE06-D3(BJ)": 0.67, "optB88-vdW": 0.58, "rev-vdW-DF2": 0.56, "ωB97M-V": 0.59}, "agreement": "The slab's 5 methods with dispersion span 0.13 eV, or 24% of r²SCAN+rVV10's value."}, {"quantity": "that top less the same reaction's on the clean face, each from its own reactants apart, in its own cell and at its own best site, which needn't be the same one", "eV": {"r²SCAN+rVV10": 0.09, "HSE06-D3(BJ)": 0.11, "optB88-vdW": 0.03, "rev-vdW-DF2": 0.06, "ωB97M-V": 0.03}, "agreement": "The slab's 5 methods with dispersion agree on the sign, and span 0.08 eV, about a value near zero."}, {"quantity": "reaction energy with all the products on the surface, from the layer and the gas apart", "eV": {"r²SCAN+rVV10": -1.0, "HSE06-D3(BJ)": -1.02, "optB88-vdW": -1.03, "rev-vdW-DF2": -0.75, "ωB97M-V": -1.15}, "agreement": "The slab's 5 methods with dispersion agree on the sign, and span 0.40 eV, or 40% of r²SCAN+rVV10's value."}, {"quantity": "reaction energy with its last product in the gas, from the layer and the gas apart", "eV": {"r²SCAN+rVV10": -0.54, "HSE06-D3(BJ)": -0.62, "optB88-vdW": -0.56, "rev-vdW-DF2": -0.35, "ωB97M-V": -0.71}, "agreement": "The slab's 5 methods with dispersion agree on the sign, and span 0.36 eV, or 67% of r²SCAN+rVV10's value."}], "states": [{"state": "the reaction's top", "energy_eV": -0.65, "lengths_Å": {"H95–Cl146": 1.43, "Hf144–O94": 2.12, "O94–H95": 1.41, "Hf144–Cl146": 2.71}, "height_of_its_Hf_above_the_undisturbed_layer's_highest_heavy_atom_Å": -2.6, "bonded_neighbours_Å": {"O94": "Si79 1.62, Hf144 2.12", "H95": "Cl146 1.43", "Hf144": "O94 2.12, O102 2.16, Cl145 2.34, Cl147 2.36, Cl148 2.37, Cl146 2.71", "Cl146": "H95 1.43, Hf144 2.71"}, "bader_charges_e": {"O94": -1.5, "H95": 0.48, "Hf144": 2.57, "Cl146": -0.5}, "gap_eV": {"r²SCAN+rVV10": 4.17, "HSE06-D3(BJ)": 5.43}, "dipole_e_Å": -0.46}, {"state": "the products on the surface", "energy_eV": -1.0, "lengths_Å": {"H95–Cl146": 1.31, "Hf144–O94": 1.99, "O94–H95": 2.91, "Hf144–Cl146": 2.85}, "height_of_its_Hf_above_the_undisturbed_layer's_highest_heavy_atom_Å": -2.6, "bonded_neighbours_Å": {"O94": "Si79 1.60, Hf144 1.99", "H95": "Cl146 1.31", "Hf144": "O94 1.99, O102 2.18, Cl145 2.35, Cl147 2.37, Cl148 2.42, Cl146 2.85", "Cl146": "H95 1.31, Hf144 2.85"}, "bader_charges_e": {"O94": -1.52, "H95": 0.41, "Hf144": 2.58, "Cl146": -0.38}, "gap_eV": {"r²SCAN+rVV10": 4.28, "HSE06-D3(BJ)": 5.32}, "dipole_e_Å": -0.41}, {"state": "the surface without what leaves", "energy_eV": -0.54, "lengths_Å": {"Hf144–O94": 1.95}, "height_of_its_Hf_above_the_undisturbed_layer's_highest_heavy_atom_Å": -3.1, "bonded_neighbours_Å": {"O94": "Si79 1.61, Hf144 1.95", "Hf144": "O94 1.95, O102 2.17, Cl148 2.35, Cl147 2.36, Cl145 2.38"}, "bader_charges_e": {"O94": -1.49, "Hf144": 2.56}, "gap_eV": {"r²SCAN+rVV10": 4.27, "HSE06-D3(BJ)": 5.56}, "dipole_e_Å": -0.25}], "positions_Å": {"the reaction's top": "Si79 11.33 6.45 14.99; O94 11.60 5.27 16.07; H95 11.02 5.44 17.35; O102 11.67 2.53 17.08; Hf144 13.06 4.19 17.15; Cl145 14.23 3.08 15.45; Cl146 11.13 5.20 18.75; Cl147 14.42 6.11 17.27; Cl148 13.98 3.19 19.10"}}, {"sort": "an attack at the O that anchors the inhibitor, with a ligand going to the face's Si", "equation": "[C₅H₉O₂]* + HfCl₄ → Cl* + [C₅H₉O₂]HfCl₃", "outcome": "DFT converged a saddle, which in the learned potential leads from the whole precursor to the products. On the way in between the inhibitors, the potential found no hump that lay above both its own top of the reaction and a level 1.1 eV under the gas.", "values": [{"quantity": "energy of the saddle, from the layer and the gas apart", "eV": {"r²SCAN+rVV10": 0.36, "HSE06-D3(BJ)": 0.45, "optB88-vdW": 0.35, "rev-vdW-DF2": 0.56, "ωB97M-V": 0.25}, "agreement": "The slab's 5 methods with dispersion agree on the sign, and span 0.31 eV, or 86% of r²SCAN+rVV10's value."}, {"quantity": "barrier, from the bound precursor to the saddle", "eV": {"r²SCAN+rVV10": 1.55, "HSE06-D3(BJ)": 1.74, "optB88-vdW": 1.59, "rev-vdW-DF2": 1.52, "ωB97M-V": 1.53}, "agreement": "The slab's 5 methods with dispersion span 0.22 eV, or 14% of r²SCAN+rVV10's value."}, {"quantity": "reaction energy with all the products on the surface, from the layer and the gas apart", "eV": {"r²SCAN+rVV10": -0.48, "HSE06-D3(BJ)": -0.46, "optB88-vdW": -0.41, "rev-vdW-DF2": -0.21, "ωB97M-V": -0.55}, "agreement": "The slab's 5 methods with dispersion agree on the sign, and span 0.34 eV, or 71% of r²SCAN+rVV10's value."}, {"quantity": "reaction energy with its last product in the gas, from the layer and the gas apart", "eV": {"r²SCAN+rVV10": 0.19, "HSE06-D3(BJ)": 0.18, "optB88-vdW": 0.35, "rev-vdW-DF2": 0.2, "ωB97M-V": 0.21}, "agreement": "The slab's 5 methods with dispersion agree on the sign, and span 0.17 eV, or 89% of r²SCAN+rVV10's value."}], "states": [{"state": "the reaction's top", "energy_eV": 0.36, "lengths_Å": {"Hf144–O133": 2.41, "Cl145–Si74": 2.57, "Hf144–Cl145": 2.47, "O133–Si74": 1.94}, "height_of_its_Hf_above_the_undisturbed_layer's_highest_heavy_atom_Å": -2.0, "other_changes_among_the_surface's_own_bonds": "Si74–O92 formed", "bonded_neighbours_Å": {"Si74": "O63 1.66, O77 1.67, O78 1.69, O92 1.94, O133 1.94, Cl145 2.57", "O133": "C132 1.33, Si74 1.94, Hf144 2.41", "Hf144": "O118 2.16, O133 2.41, Cl148 2.33, Cl146 2.36, Cl147 2.37, Cl145 2.47", "Cl145": "Hf144 2.47, Si74 2.57"}, "bader_charges_e": {"Si74": 3.32, "O133": -1.37, "Hf144": 2.53, "Cl145": -0.67}, "gap_eV": {"r²SCAN+rVV10": 4.3, "HSE06-D3(BJ)": 5.46}, "dipole_e_Å": -0.31}, {"state": "the products on the surface", "energy_eV": -0.48, "lengths_Å": {"Hf144–O133": 2.03, "Cl145–Si74": 2.04, "Hf144–Cl145": 2.89, "O133–Si74": 4.87}, "height_of_its_Hf_above_the_undisturbed_layer's_highest_heavy_atom_Å": -1.7, "bonded_neighbours_Å": {"Si74": "O77 1.60, O78 1.62, O63 1.63, Cl145 2.04", "O133": "C132 1.32, Hf144 2.03", "Hf144": "O133 2.03, O118 2.10, Cl147 2.33, Cl146 2.38, Cl148 2.39, Cl145 2.89", "Cl145": "Si74 2.04, Hf144 2.89"}, "bader_charges_e": {"Si74": 3.3, "O133": -1.26, "Hf144": 2.56, "Cl145": -0.77}, "gap_eV": {"r²SCAN+rVV10": 4.39, "HSE06-D3(BJ)": 5.58}, "dipole_e_Å": -0.58}, {"state": "the surface without what leaves", "energy_eV": 0.19, "lengths_Å": {"Cl145–Si74": 2.02}, "bonded_neighbours_Å": {"Si74": "O77 1.61, O78 1.63, O63 1.64, Cl145 2.02", "Cl145": "Si74 2.02"}, "bader_charges_e": {"Si74": 3.29, "Cl145": -0.77}, "gap_eV": {"r²SCAN+rVV10": 4.76, "HSE06-D3(BJ)": 6.05}, "dipole_e_Å": -0.45}]}], "rates": {"celsius": [150, 250, 350], "gas_pressure_Pa": 10, "log10_collisions_with_a_site_per_second": [4.2, 4.1, 4.1], "the_whole_molecule": {"vibrations": "estimated", "entropy_of_adsorption_J_per_mol_K_at_250_C_and_1_bar": -184, "desorption": {"log10_prefactor_per_second_at_250_C": 17.5, "arrhenius_activation_energy_eV_at_250_C": {"r²SCAN+rVV10": 1.19, "rev-vdW-DF2": 0.96, "optB88-vdW": 1.25, "HSE06-D3(BJ)": 1.3, "ωB97M-V": 1.29}, "log10_rate_constant_per_second": {"r²SCAN+rVV10": [3.2, 6.0, 7.8], "rev-vdW-DF2": [6.0, 8.2, 9.7], "optB88-vdW": [2.6, 5.4, 7.4], "HSE06-D3(BJ)": [2.0, 5.0, 7.0], "ωB97M-V": [2.2, 5.1, 7.1], "spread": [4.0, 3.2, 2.7]}}, "log10_share_of_sites_taken_if_it_did_not_react": {"r²SCAN+rVV10": [-0.1, -1.9, -3.7], "rev-vdW-DF2": [-1.8, -4.1, -5.6], "optB88-vdW": [0.0, -1.3, -3.3], "HSE06-D3(BJ)": [0.0, -0.9, -2.9], "ωB97M-V": [0.0, -1.0, -3.0], "spread": [1.8, 3.2, 2.7]}}, "reactions": [{"equation": "O–H* + HfCl₄ → O–HfCl₃* + HCl", "vibrations": "calculated and from the clean face and estimated", "over_its_transition_state_from_the_bound_molecule": {"log10_prefactor_per_second_at_250_C": 13.1, "arrhenius_activation_energy_eV_at_250_C": {"r²SCAN+rVV10": 0.53, "rev-vdW-DF2": 0.55, "optB88-vdW": 0.57, "HSE06-D3(BJ)": 0.66, "ωB97M-V": 0.58}, "log10_rate_constant_per_second": {"r²SCAN+rVV10": [6.8, 8.0, 8.8], "rev-vdW-DF2": [6.6, 7.8, 8.7], "optB88-vdW": [6.3, 7.6, 8.5], "HSE06-D3(BJ)": [5.3, 6.8, 7.8], "ωB97M-V": [6.2, 7.5, 8.4], "spread": [1.5, 1.2, 1.0]}}, "log10_reverse_rate_constant_per_second": {"r²SCAN+rVV10": [9.5, 10.1, 10.6], "rev-vdW-DF2": [9.6, 10.2, 10.7], "optB88-vdW": [9.3, 10.0, 10.5], "HSE06-D3(BJ)": [8.9, 9.7, 10.2], "ωB97M-V": [8.2, 9.1, 9.7], "spread": [1.4, 1.1, 1.0]}, "desorption_of_its_by_product": {"log10_prefactor_per_second_at_250_C": 15.6, "arrhenius_activation_energy_eV_at_250_C": {"r²SCAN+rVV10": 0.38, "rev-vdW-DF2": 0.32, "optB88-vdW": 0.39, "HSE06-D3(BJ)": 0.32, "ωB97M-V": 0.36}, "log10_rate_constant_per_second": {"r²SCAN+rVV10": [11.0, 11.9, 12.5], "rev-vdW-DF2": [11.8, 12.5, 13.0], "optB88-vdW": [11.0, 11.9, 12.5], "HSE06-D3(BJ)": [11.8, 12.5, 13.0], "ωB97M-V": [11.3, 12.2, 12.7], "spread": [0.8, 0.6, 0.5]}}, "log10_chance_that_a_colliding_molecule_reacts_before_it_leaves": {"r²SCAN+rVV10": [0.0, 0.0, 0.0], "rev-vdW-DF2": [-0.1, -0.5, -1.0], "optB88-vdW": [0.0, 0.0, 0.0], "HSE06-D3(BJ)": [0.0, 0.0, -0.1], "ωB97M-V": [0.0, 0.0, 0.0], "spread": [0.1, 0.5, 1.0]}, "log10_rate_per_site_per_second_if_it_were_the_only_reaction": {"r²SCAN+rVV10": [4.2, 4.1, 4.0], "rev-vdW-DF2": [4.1, 3.6, 3.0], "optB88-vdW": [4.2, 4.1, 4.0], "HSE06-D3(BJ)": [4.1, 4.1, 4.0], "ωB97M-V": [4.2, 4.1, 4.1], "spread": [0.1, 0.5, 1.1]}}, {"equation": "[C₅H₉O₂]* + HfCl₄ → Cl* + [C₅H₉O₂]HfCl₃, where the inhibitor's group is in square brackets", "vibrations": "estimated", "over_its_transition_state_from_the_bound_molecule": {"log10_prefactor_per_second_at_250_C": 13.1, "log10_rate_constant_per_second": {"r²SCAN+rVV10": [-5.2, -1.7, 0.6], "rev-vdW-DF2": [-4.9, -1.5, 0.9], "optB88-vdW": [-5.7, -2.1, 0.3], "HSE06-D3(BJ)": [-7.4, -3.5, -0.8], "ωB97M-V": [-5.0, -1.5, 0.8], "spread": [2.5, 2.0, 1.7]}}, "log10_rate_per_site_per_second_if_it_were_the_only_reaction": {"r²SCAN+rVV10": [-5.3, -3.6, -3.1], "rev-vdW-DF2": [-6.7, -5.5, -4.7], "optB88-vdW": [-5.7, -3.5, -3.0], "HSE06-D3(BJ)": [-7.4, -4.5, -3.8], "ωB97M-V": [-5.0, -2.6, -2.2], "spread": [2.4, 2.9, 2.5]}}]}}, "run_times": ["annealing of the layer with the learned potential PET-MAD and D3(BJ), 2 runs (143 to 157 atoms): 914 to 1,053 s each on 16 vCPUs (Intel Xeon).", "search for the precursor's poses on the layer with the learned potential PET-MAD and D3(BJ), 2 runs (148 to 162 atoms): 707 to 830 s each on 16 vCPUs (AMD EPYC).", "search for the precursor's reaction in the layer with the learned potential PET-MAD and D3(BJ), 4 runs (148 to 162 atoms): 1,913 to 3,230 s each on 16 vCPUs (AMD EPYC).", "r²SCAN+rVV10 relaxation of a molecule in the DFT code, with the learned potential PET-MAD choosing the steps, 2 runs (2 to 5 atoms): 15 to 19 s each on 8 vCPUs (AMD EPYC).", "r²SCAN+rVV10 single point of a molecule in the DFT code, with a search for lower electronic states, 2 runs (2 to 5 atoms): 16 to 35 s each on 8 vCPUs (AMD EPYC).", "r²SCAN+rVV10 relaxation, with the learned potential PET-MAD choosing the steps, 22 runs (128 to 162 atoms): 36 to 841 s each on 16 vCPUs (AMD EPYC, Intel Xeon).", "anneals by molecular dynamics, and relaxations with a learned potential, and not DFT, 6 runs (148 to 162 atoms): 64 to 179 s each on one shared H100.", "r²SCAN+rVV10 single point, with a search for lower electronic states, 17 runs (128 to 162 atoms): 79 to 380 s each on 16 vCPUs (AMD EPYC, Intel Xeon).", "r²SCAN+rVV10 search for a saddle in the DFT code, with the learned potential PET-MAD choosing the steps, 6 runs (148 to 162 atoms): 74 to 394 s each on 16 vCPUs (AMD EPYC, Intel Xeon).", "r²SCAN+rVV10 relaxation of a molecule in the DFT code, with the learned potential PET-MAD choosing the steps, 3 runs (20 atoms): 50 to 279 s each on 16 vCPUs (AMD EPYC, Intel Xeon).", "r²SCAN+rVV10 single point of a molecule in the DFT code, with a search for lower electronic states, 3 runs (20 atoms): 40 to 141 s each on 16 vCPUs (AMD EPYC, Intel Xeon).", "rev-vdW-DF2 single point, with a search for lower electronic states, 3 runs (142 to 157 atoms): 45 to 194 s each on 16 vCPUs (AMD EPYC, Intel Xeon).", "optB88-vdW single point, with a search for lower electronic states, 3 runs (142 to 157 atoms): 43 to 46 s each on 16 vCPUs (AMD EPYC).", "HSE06-D3(BJ) single point, with a search for lower electronic states, 3 runs (142 to 157 atoms): 329 to 401 s each on 16 vCPUs (Intel Xeon).", "ωB97M-V single point, with a search for lower electronic states, 3 runs (142 to 157 atoms): 859 to 2,737 s each on 16 vCPUs (Intel Xeon).", "rev-vdW-DF2 single point of a molecule in the DFT code, with a search for lower electronic states, 2 runs (2 to 5 atoms): 15 to 25 s each on 8 vCPUs (AMD EPYC).", "optB88-vdW single point of a molecule in the DFT code, with a search for lower electronic states, 2 runs (2 to 5 atoms): 11 to 25 s each on 8 vCPUs (AMD EPYC).", "HSE06-D3(BJ) single point of a molecule in the DFT code, with a search for lower electronic states, 2 runs (2 to 5 atoms): 14 to 31 s each on 8 vCPUs (AMD EPYC).", "ωB97M-V single point of a molecule in the DFT code, with a search for lower electronic states, 2 runs (2 to 5 atoms): 35 to 54 s each on 8 vCPUs (AMD EPYC).", "rev-vdW-DF2 single point of a molecule in the DFT code, with a search for lower electronic states, 2 runs (20 atoms): 25 to 28 s each on 16 vCPUs (AMD EPYC).", "optB88-vdW single point of a molecule in the DFT code, with a search for lower electronic states, 2 runs (20 atoms): 23 to 73 s each on 16 vCPUs (AMD EPYC, Intel Xeon).", "HSE06-D3(BJ) single point of a molecule in the DFT code, with a search for lower electronic states, 2 runs (20 atoms): 47 to 134 s each on 16 vCPUs (AMD EPYC, Intel Xeon).", "ωB97M-V single point of a molecule in the DFT code, with a search for lower electronic states, 2 runs (20 atoms): 107 to 118 s each on 16 vCPUs (AMD EPYC).", "rev-vdW-DF2 single points on 7 structures in the DFT code, with a search for lower electronic states, 2 runs (148 to 162 atoms): 381 to 518 s each on 16 vCPUs (AMD EPYC, Intel Xeon).", "optB88-vdW single points on 7 structures in the DFT code, with a search for lower electronic states, 2 runs (148 to 162 atoms): 311 to 399 s each on 16 vCPUs (AMD EPYC).", "HSE06-D3(BJ) single points on 7 structures in the DFT code, with a search for lower electronic states (162 atoms): 131 s on one H100.", "ωB97M-V single points on 7 structures in the DFT code, with a search for lower electronic states (162 atoms): 5,816 s on 16 vCPUs (AMD EPYC).", "r²SCAN+rVV10 force constants by finite differences in the DFT code, 4 runs (143 to 162 atoms): 158 to 1,408 s each on 16 vCPUs (AMD EPYC, Intel Xeon).", "r²SCAN+rVV10 force constants by finite differences in the DFT code (5 atoms): 127 s on 8 vCPUs (AMD EPYC).", "search for a free molecule's chelates with the learned potential PET-MAD and D3(BJ), 2 runs (20 atoms): 45 to 80 s each on 8 vCPUs (AMD EPYC, Intel Xeon).", "HSE06-D3(BJ) single points on 7 structures in the DFT code, with a search for lower electronic states (148 atoms): 1,618 s on 16 vCPUs (AMD EPYC).", "a run of the DFT code that needed more memory (148 atoms): 10,880 s on 16 vCPUs (Intel Xeon).", "ωB97M-V single points on 7 structures in the DFT code, with a search for lower electronic states (148 atoms): 4,180 s on 32 vCPUs (Intel Xeon)."]}